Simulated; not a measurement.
{"material": "amorphous As₅₀S₅₀", "family": "infrared chalcogenide glasses", "design": {"base": "S", "second": "As", "second_percent": 50, "third": null, "third_percent": 0, "fourth": null, "fourth_percent": 0}, "nominal_atomic_percent": {"As": 50.0, "S": 50.0}, "method": "A learned potential (a NEP) cooled 6 melts of about 100 atoms (starting temperature 1200 K) at 0.7 K/ps, under 0.3 GPa, and another, PET-MAD, annealed them. r²SCAN+rVV10 then relaxed each glass's atoms and volume at 0 K. The melts were cooled under a load, which was chosen to bring six trial glasses near their measured densities. So fast a quench leaves more disorder than a real glass has, and the composition may really crystallise or unmix. VASP then calculated the cells in r²SCAN+rVV10 at one k-point, without spin. A cell counts as relaxed if no force is over 0.15 eV/Å. A learned potential proposes how the ions follow a strain or a field, and directions in which it slides are pinned. That can leave one cell's modulus a fifth too high. The moduli are Voigt's averages, an upper bound. Neighbours are counted within 0.4 Å of the sum of their covalent radii but not across four-membered rings, and their means are over the atoms. The mean bond length averages each kind of bond's median. The formation energy is from the elements' crystals and molecules, whose runs had their own cutoff and k-meshes, with no correction. The electrons' responses are plain r²SCAN's. The spectrum is of independent electrons on a finer mesh, with the empty bands raised by HSE06's shift. Tauc's line is fitted where α is 100,000 to 400,000 per cm. The index is at 1550 nm, from that spectrum alone. The index leaves out the defects' absorption, below the Tauc gap or under 0.25 eV in r²SCAN. A nearly gapless cell's index can be a fifth from the others'.", "check_against_measurements": {"summary": "Against measurements on chalcogenide films and glasses, this method's mean error, and its root-mean-square error in a change, were: density 3% low and 4% (32 cases, and 1 with no value); Young's modulus 14% low and 20% (32 cases); index 7% high and 11% (18 cases); dielectric constant κ 4% high and 24% (8 cases, and 2 with no value); Tauc gap 22% low and 29% (27 cases). Over amorphous materials of all sorts, they were 1% high and 2% for 50 bond lengths, and 1% high and 13% for 53 coordination numbers. Between like materials the Tauc gap did no better than predicting no change. There were too few cases to judge dielectric constant κ. No formation energy or thermal conductivity was compared.", "properties": {"density": {"bar": "met", "least_change_taken_as_resolved": "10%"}, "Young's modulus": {"bar": "missed, with an error in a change of 20%, against a bar of 13% and 44% for predicting no change", "least_change_taken_as_resolved": "22%"}, "refractive index": {"bar": "missed, with an error in a change of 11%, against a bar of 3.5% and 22% for predicting no change", "least_change_taken_as_resolved": "13%"}, "mean bond length": {"bar": "missed, with an error in a change of 2.7% among films, against a bar of 2% and 22% for predicting no change", "least_change_taken_as_resolved": "4%"}, "mean coordination number": {"bar": "missed, with an error in a change of 13% (15% among films), against a bar of 10% and 69% for predicting no change", "least_change_taken_as_resolved": "17%"}}, "failed": {"Tauc gap, between like materials": "an error in a change of 29%, against a bar of 9% and 24% for predicting no change"}}, "remarks": ["Tauc's line is fitted to the cells' mean r²SCAN spectrum of independent electrons, raised by that much, where α is 100,000 to 400,000 cm⁻¹."], "density_g_per_cm3": {"mean": 3.374, "standard_error": 0.019, "cells": 6}, "youngs_modulus_gpa": {"mean": 15.508, "standard_error": 0.961, "cells": 6}, "refractive_index": {"mean": 2.603, "standard_error": 0.015, "cells": 4}, "static_dielectric_constant": {"mean": 8.519, "standard_error": 0.102, "cells": 3}, "tauc_gap_ev": {"mean": 1.783, "standard_error": 0.054, "cells": 4}, "mean_coordination": {"mean": 2.5, "standard_error": 0.0, "cells": 6}, "mean_bond_length_angstrom": {"mean": 2.325, "standard_error": 0.001, "cells": 6}, "formation_energy_ev_per_atom": {"mean": -0.038, "standard_error": 0.004, "cells": 6}, "reuss_lower_bound_on_youngs_modulus_gpa": 13.001, "neighbours": {"As": {"As": {"number": 1.02, "median_distance_angstrom": 2.518}, "S": {"number": 1.987, "median_distance_angstrom": 2.276}}, "S": {"As": {"number": 1.987, "median_distance_angstrom": 2.276}}}, "spectrum": {"note": "Near and below the gap it includes the defect states that so fast a quench leaves.", "photon_energy_ev": [0.8, 1.3, 1.8, 2.3, 2.8, 3.3, 3.8, 4.3, 4.8], "epsilon_2": [0.0, 0.0, 0.195, 1.327, 3.333, 5.332, 7.051, 8.042, 8.659]}, "notes_on_the_results": {"remarks": ["Cell 2 gave no response to a field. The electrons didn't reach self-consistency.", "HSE06's highest filled and lowest empty levels at Γ, which may be a defect's, lie 1.73, 1.45, 2.08, 2.03 eV apart in the cells. It puts the six levels on each side of the gap 0.54 eV further apart, on average, than r²SCAN does.", "The cells' own indices are 2.630, 2.613, 2.609, 2.559, and those cells' mean density is 3.351 g/cm³."]}, "run_times": ["melt and quench on a learned NEP in LAMMPS, and an anneal on PET-MAD-S 1.6, 6 runs (100 atoms): 1,675 to 1,736 s each on 4 vCPUs (AMD EPYC).", "r²SCAN+rVV10 relaxation in VASP, 6 runs (100 atoms): 308 to 1,098 s each on 16 vCPUs (AMD EPYC, Intel Xeon).", "r²SCAN response to a field in VASP, 3 runs (100 atoms): 1,022 to 1,835 s each on 16 vCPUs (AMD EPYC, Intel Xeon).", "r²SCAN+rVV10 force constants in VASP, 3 runs (100 atoms): 373 to 433 s each on 16 vCPUs (AMD EPYC).", "r²SCAN+rVV10 elastic constants in VASP, 6 runs (100 atoms): 859 to 1,997 s each on 16 vCPUs (AMD EPYC, Intel Xeon).", "HSE06 levels in VASP, 4 runs (100 atoms): 149 to 229 s each on 16 vCPUs (AMD EPYC).", "r²SCAN optical spectrum in VASP, 4 runs (100 atoms): 409 to 986 s each on 16 vCPUs (AMD EPYC, Intel Xeon).", "r²SCAN response to a field in VASP, with no result: 3,885 s on 16 vCPUs (Intel Xeon)."]}